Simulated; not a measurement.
{"formula": "Mg3Ag2Zn3", "space_group": "Pmmm", "property": "optical response and colour of a metal", "method": {"name": "r²SCAN", "program": "dft", "known_error": "In our tests on 21 metals, its reflectance near 633 nm missed the measured one by 4 percentage points in the median, but by 19 to 28 in copper, TiN and AuAl₂, and in an earlier test by 38 in VN."}, "notes": ["The spectrum is that of independent particles, without local fields or spin–orbit coupling. The free electrons' damping isn't calculated, but taken as 0.1 eV. The transitions between bands are smeared by 0.1 eV, and their lifetimes, which would smooth peaks and dips, are left out.", "A reflectance is a flat surface's at normal incidence, and the colour is that of its mirror reflection in daylight. They and ε are means over polarisations. The film is free-standing and has that mean ε, and the sunlight is AM1.5G. The sphere is far smaller than the wavelength, and a value for a range is a mean over photon energy.", "r²SCAN puts the filled d bands of Ag too high, so any transitions from them begin too low, in a true metal by some tenths of an eV.", "The lowest plasmon is taken as the first energy at which ε₁ rises through zero with an ε₂ under 2, or under 5 if that zero is sharp. The strongest peak of energy loss can lie far higher. Over 8 eV ε₁ often grazes zero, so the plasmon can be many eV wide, and another zero could have counted. Its energy hasn't been tested against measurement."], "values": {"unscreened_plasma_energy_of_free_electrons_eV": 7.59, "least_unscreened_plasma_energy_over_polarisations_eV": 7.07, "polarisation_of_plasmon_and_onset": "along a", "lowest_plasmon_eV": 10.51, "interband_onset_eV": null, "reflectance_percent": {"450 nm": 80, "550 nm": 81, "633 nm": 79, "650 nm": 79}, "permittivity_at_633_nm": {"ε1": -27, "ε2": 25}, "interband_ε2": {"0.5 eV": 78, "0.75 eV": 40, "1 eV": 37, "1.25 eV": 43, "1.5 eV": 37, "2 eV": 23, "3 eV": 7.2, "5 eV": 1.7}, "plasmonic_quality_−ε1/ε2_at_633_nm": 1.1, "colour_CIELAB": {"L*": 92, "a*": -1, "b*": 0, "C*": 1}, "sunlight_absorbed_by_an_opaque_piece_percent": 19, "daylight_through_a_10_nm_film_percent": 16, "width_of_hyperbolic_range_eV": 0.0, "absorption_of_a_small_sphere_in_water_um2_per_um3": {"400 to 700 nm": 8.4, "700 to 1350 nm": 2.5}, "mean_interband_ε2_from_800_to_2500_nm": 43}, "structure": {"cell": {"a": 4.478, "b": 4.526, "c": 6.65}, "sites": [["Mg", "1a", 0, 0, 0], ["Mg", "1c", 0, 0, 0.5], ["Mg", "1f", 0.5, 0.5, 0], ["Ag", "2s", 0.5, 0, 0.2579], ["Zn", "1h", 0.5, 0.5, 0.5], ["Zn", "2r", 0, 0.5, 0.2673]], "relaxed_in": "r²SCAN", "starting_structure": "a calculated one from the Alexandria database"}, "ground_state": {"method": "r²SCAN", "program": "dft", "energy_above_hull_meV_per_atom": 81, "magnetic_order": "none"}, "notes_on_the_results": {"notes": ["The free electrons' plasma energy is 7.59 eV (8.1 along a, 7.6 along b and 7.1 along c). The plasmon is given for light polarised along a, where the crystal conducts best. With the transitions between bands, the lowest plasmon lies at 10.51 eV, where that polarisation's ε₁ rises through zero and ε₂, with the free electrons' part, is 0.97.", "For light polarised along a, the ε₂ of the transitions between bands is already over 1 at 0.3 eV, the lowest energy that is looked at, so no onset is given. A clear window, in which it stays under 1 just above the plasmon, is looked for only where the plasmon lies under 5 eV.", "At 633 nm, depending on the polarisation, it reflects 81% along a, 76% along b and 80% along c, a contrast of 5 points.", "The absorption of a small sphere of it in water has no strong, clear peak between 0.5 and 5 eV, but rises to 258 μm² per μm³ by 5 eV. The sphere's plasmon needs ε₁ near −3.5 and a small ε₂."]}, "run_times": {"this_property": ["r²SCAN single point with independent-particle optics (8 atoms, 480 k-points, 240-point k-mesh for the optics, 95 bands, k·p interpolation between the k-points): 1.9 min on 4 vCPUs (Intel Xeon)."]}}